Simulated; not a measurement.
{"formula": "Ti3TaN4", "space_group": "Pm-3m", "property": "Bader charges", "method": {"name": "r²SCAN, with Bader's analysis of the density", "program": "our DFT code", "known_error": "In our tests on over 100 crystals, our DFT code's and VASP's mean charges of an element differed by 0.01 e in the median, and by about 0.3 e at most, in perchlorates, where our DFT code's match a calculation with all the electrons."}, "notes": ["A Bader charge is not an oxidation state: in a salt it's usually smaller, and in an alloy it also counts how the atoms share the space.", "Our own script averages the atoms' charges, and gives any maximum of the density on a bond between two like atoms of a non-metal or metalloid to those atoms.", "Electrons between the atoms, as in an electride, count as an atom's unless the density has a maximum there.", "The values leave out spin–orbit coupling."], "structure": {"cell": {"a": 4.28}, "sites": [["Ti", "3c", 0, 0.5, 0.5], ["Ta", "1a", 0, 0, 0], ["N", "1b", 0.5, 0.5, 0.5], ["N", "3d", 0.5, 0, 0]], "relaxed_in": "r²SCAN", "starting_structure": "an ordered model of a disordered alloy, made by putting other elements into a structure from the Materials Project or the Crystallography Open Database and relaxing it with the learned potential PET-OMat"}, "values": {"mean_charges_e": {"Ti": 1.78, "Ta": 2.17, "N": -1.88}, "mean_basin_volumes_Å3": {"Ti": 7.9, "Ta": 10.3, "N": 11.1}}, "ground_state": {"method": "r²SCAN", "program": "our DFT code", "energy_above_hull_meV_per_atom": 64, "magnetic_order": "none"}, "run_times": {"this_property": ["Our DFT code, r²SCAN single point with Bader charges (8 atoms, 1,024 k-points): 10 s on 4 vCPUs (AMD EPYC)."]}}